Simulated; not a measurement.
{"series": "Capture at the levels of Zn_i in silicon", "what_changes": "the charge", "about": "These values are gathered from the members' own records, and the series may have further members that aren't given here. A pair of members is compared in the methods that have both. The methods disagree on it if two put it in opposite orders, each by more than any stated margin, and it's otherwise too close to tell if one is within that margin. Signs are counted likewise. A percentage is null where the mean size is within the margin. Agreement between methods doesn't show that they're right.", "quantities": [{"quantity": "the level above the valence band, in eV", "methods_and_checks": ["DFT, in supercells of 120 to 224 sites, with the screened hybrid HSE06, r²SCAN with 1/ε∞ of exact exchange (DD-r²SCAN), the middle-range hybrid HISS and plain r²SCAN. Each has its own band edges and its own curves, along the line between the two charges' minima. A small v is a vacancy. HSE06's levels passed their lab check, missing 55 measured ones, mostly in Si, Ge and GaN, by 0.13 eV on average (10% of the gap), while HISS's and r²SCAN's failed it. HSE06's differences within a host missed by 0.14 eV, nearly their own mean size, its only three in oxides were about 0.4 eV too shallow, and no gate oxide or silicon nitride was checked."], "members": [{"member": "(+2/+1)", "HSE06": 0.32, "DD-r²SCAN": 0.26, "HISS": 0.53, "r²SCAN": 0.01}, {"member": "(+1/0)", "HSE06": 0.72, "DD-r²SCAN": 0.66, "HISS": 0.97, "r²SCAN": 0.39}], "agreement": {"margin": 0.03, "all methods": {"on_each_member's_sign": {"agree": 1, "disagree": 0, "too_close_to_tell": 1}, "on_each_pair's_order": {"agree": 1, "disagree": 0}}, "DD-r²SCAN against HSE06": {"on_each_member's_sign": {"agree": 2, "disagree": 0}, "on_each_pair's_order": {"agree": 1, "disagree": 0}, "mean_difference": -0.06, "mean_absolute_difference_as_percent_of_the_mean_size": 11.5, "mean_absolute_difference_in_changes_between_members_as_percent_of_their_mean_size": 0.0}, "HISS against HSE06": {"on_each_member's_sign": {"agree": 2, "disagree": 0}, "on_each_pair's_order": {"agree": 1, "disagree": 0}, "mean_difference": 0.23, "mean_absolute_difference_as_percent_of_the_mean_size": 44.2, "mean_absolute_difference_in_changes_between_members_as_percent_of_their_mean_size": 10.0}, "r²SCAN against HSE06": {"on_each_member's_sign": {"agree": 1, "disagree": 0, "too_close_to_tell": 1}, "on_each_pair's_order": {"agree": 1, "disagree": 0}, "mean_difference": -0.32, "mean_absolute_difference_as_percent_of_the_mean_size": 61.5, "mean_absolute_difference_in_changes_between_members_as_percent_of_their_mean_size": 5.0}}}, {"quantity": "the mean of the two charges' relaxation energies, in eV", "methods_and_checks": ["DFT, in supercells of 120 to 224 sites, with the screened hybrid HSE06, r²SCAN with 1/ε∞ of exact exchange (DD-r²SCAN), the middle-range hybrid HISS and plain r²SCAN. Each has its own band edges and its own curves, along the line between the two charges' minima. A small v is a vacancy. These missed their lab check: 20 in HSE06, mostly in GaN, were too large by 0.17 eV on average (53% of their mean), as an offset and not a factor, though changes within a host were good to 28%."], "members": [{"member": "(+2/+1)", "HSE06": 0.01, "DD-r²SCAN": 0.01, "HISS": 0.01, "r²SCAN": 0.01}, {"member": "(+1/0)", "HSE06": 0.01, "DD-r²SCAN": 0.01, "HISS": 0.01, "r²SCAN": 0.01}], "agreement": {"margin": 0.03, "all methods": {"on_each_member's_sign": {"agree": 0, "disagree": 0, "too_close_to_tell": 2}, "on_each_pair's_order": {"agree": 0, "disagree": 0, "too_close_to_tell": 1}}, "DD-r²SCAN against HSE06": {"on_each_member's_sign": {"agree": 0, "disagree": 0, "too_close_to_tell": 2}, "on_each_pair's_order": {"agree": 0, "disagree": 0, "too_close_to_tell": 1}, "mean_difference": 0.0, "mean_absolute_difference_as_percent_of_the_mean_size": null, "mean_absolute_difference_in_changes_between_members_as_percent_of_their_mean_size": null}, "HISS against HSE06": {"on_each_member's_sign": {"agree": 0, "disagree": 0, "too_close_to_tell": 2}, "on_each_pair's_order": {"agree": 0, "disagree": 0, "too_close_to_tell": 1}, "mean_difference": 0.0, "mean_absolute_difference_as_percent_of_the_mean_size": null, "mean_absolute_difference_in_changes_between_members_as_percent_of_their_mean_size": null}, "r²SCAN against HSE06": {"on_each_member's_sign": {"agree": 0, "disagree": 0, "too_close_to_tell": 2}, "on_each_pair's_order": {"agree": 0, "disagree": 0, "too_close_to_tell": 1}, "mean_difference": 0.0, "mean_absolute_difference_as_percent_of_the_mean_size": null, "mean_absolute_difference_in_changes_between_members_as_percent_of_their_mean_size": null}}}]}